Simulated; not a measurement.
{"title": "I* + H* → HI(g), at the two atoms of one dimer (Si–I and Si–H) on otherwise H-covered Si(001)-2×1", "sort": "recombinative desorption", "process": "epitaxy on Si from the vapour, or its doping, pretreatment or contamination", "equation": "I* + H* → HI(g)", "surface": "H-covered Si(001)-2×1: rows of dimers, eight to a cell. Each dangling bond bears H, except at the reacting site. The site is the two atoms of one dimer (Si and Si), of which the first bears I and the second H. In the equation, * marks a group on the surface.", "series": [{"series": "recombinative desorption, as the reaction changes (crystal: Si; face: (001)-2×1; cover of the other sites: H; site: the two atoms of one dimer)", "what_changes": "the reaction", "here": "I* + H* → HI(g), at the two atoms of one dimer (Si–I and Si–H)"}, {"series": "recombinative desorption, as the cover of the other sites changes (reaction: I* + H* → HI(g); crystal: Si; face: (001)-2×1; at the two atoms of one dimer (Si–I and Si–H))", "what_changes": "the cover of the other sites", "here": "H"}, {"series": "recombinative desorption, as the crystal changes (reaction: I* + H* → HI(g); face: (001)-2×1; cover of the other sites: H; site: the two atoms of one dimer)", "what_changes": "the crystal", "here": "Si, at the two atoms of one dimer (Si–I and Si–H)"}, {"series": "recombinative desorption, as the face changes (reaction: I* + H* → HI(g); crystal: Si; cover of the other sites: H)", "what_changes": "the face", "here": "(001)-2×1, at the two atoms of one dimer (Si–I and Si–H)"}, {"series": "recombinative desorption, as the site changes (reaction: I* + H* → HI(g); crystal: Si; face: (001)-2×1; cover of the other sites: H)", "what_changes": "the site", "here": "at the two atoms of one dimer (Si–I and Si–H)"}, {"series": "recombinative desorption, as the site's atoms change (reaction: I* + H* → HI(g); crystal: Si; face: (001)-2×1; cover of the other sites: H; site: the two atoms of one dimer)", "what_changes": "the site's atoms", "here": "at the two atoms of one dimer (Si–I and Si–H)"}], "method": {"slab": "The slab has 7 atomic layers, and was built at the bulk's r²SCAN+rVV10 lattice constants. Its lowest two layers are held, as is the underside's ending of H. The top's reconstruction and cover were chosen, and weren't tested against others. For this record DFT relaxed all but the 64 held atoms of the slab's 160 (Si₁₁₂H₄₇I), in a periodic cell of 15.37 by 15.37 Å at 90° (2.36 nm²) that is 27.5 Å high. Any DFT that went into making the slab beforehand, as for its lattice constants, was done in our DFT code, another plane-wave PAW code.", "dft": "Plane-wave PAW DFT in VASP 6.6.1, with a cutoff of 500 eV, the single k-point (0.25, 0.25), Gaussian smearing of 0.02 eV and a dipole correction. Each gas is one molecule in a box, at the same cutoff. The PAW datasets are VASP's H_GW, I and Si, whose projectors are applied in real space on slabs. Structures were converged on r²SCAN+rVV10's own forces, to 0.03 eV/Å unless a doubt says otherwise, by our optimiser, in which a learned potential only chooses the next point, or for some of this step's minima by a preconditioned L-BFGS on DFT's forces alone. Each energy is then a single point from a fresh start, with its total moment held at a whole number. Where a closed shell on a slab had orbitals that polarise easily, or a narrow gap, a start with opposed moments was tried too, and a triplet if that won, if the gap was narrow or, in r²SCAN+rVV10, if one atom had filled and empty levels close together. A molecule with a small gap was tried at other total moments. Other methods began from r²SCAN+rVV10's moments, and on a slab kept an open shell's total. The lowest state is given, and that search can miss a lower one. The values in HSE06-D3(BJ), rev-vdW-DF2 and RPBE are such single points on r²SCAN+rVV10's structures, and not those methods' own minima or saddles. RPBE has no dispersion term, so can put a state that dispersion binds, as it does a large adsorbed molecule, far too high. Short launches in RPBE start each run, seed its spins, and print the charges of r²SCAN+rVV10's orbitals, which they then hold still. Their energies and forces, of which VASP can warn, aren't used.", "search": "Paths were searched with the potential PET-MAD (PET-MAD-S 1.6, learned from r²SCAN without spin), with D3(BJ) added. From 3 choices of reacting atoms it relaxed 283 poses with the bonds half made, tried to climb from 3 of them to saddles, and drove the bonds from 30 other starts, and found 25 paths, repeats included. 2 of the lowest paths were then tried in DFT. The record gives one that runs downhill from the gas if there is one, and otherwise the lowest, preferring those without side reactions. Each saddle has a negative curvature in DFT, and was followed down on both sides. A lower path, or another reaction altogether, may exist.", "zero_point_terms": "They are harmonic, from the vibrations of 8 atoms at and around the reacting bonds, with all the others held. Each is for r²SCAN+rVV10's own states, and needn't suit a method whose value is between others. DFT's are from central differences of 0.03 Å, which soften the turning of an X–H, so that a free H₂'s or HF's reads up to about 200i cm⁻¹. "}, "known_errors": ["This sort of step missed our check against measurements. Against 6 measured barriers to the desorption of H₂ from Si, Ge and diamond, and of HCl and HBr from Ge, with zero-point terms added and the lowest of our mechanisms for each, r²SCAN+rVV10 was off by 0.33 eV on average (15% of their mean size), and too high in 4. On the same structures the error was 0.34 eV (15%) in HSE06-D3(BJ), 0.43 eV (19%) in rev-vdW-DF2, 0.49 eV (21%) in RPBE. Of 8 differences over 0.3 eV between those cases, r²SCAN+rVV10 had the right sign in 8, and was off by 0.63 eV (39%) on average. Most of the references rest on desorption peaks with an assumed prefactor, and are uncertain by about 15%. The largest misses, on diamond, are each for one mechanism. These checks, and any counts of repeated searches, are from calculations in our DFT code, another code. On our DFT code's structures for 81 cases, VASP's barriers and energies differed from that code's by a mean 0.016 eV in r²SCAN+rVV10 (1.4% of their mean size), by 0.009 eV or less in HSE06-D3(BJ) and RPBE (under 1%), and by 0.031 eV in rev-vdW-DF2 (3%). In the 38 quickest of 64 cases that were repeated whole, r²SCAN+rVV10's values differed by a median 0.013 eV (1%). But three of those searches ended with another path or site, and had values up to fourfold, or 1.5 eV, apart.", "In 94 random steps of this kind, a second search with two to four times the tries found a path more than 0.1 eV lower, or one with no barrier, in 6, where barriers averaged 1.0 eV. Six slower ones hadn't ended, and neither search can find a mechanism that wasn't among its routes.", "In our DFT code, a finer k-mesh moved barriers and reaction energies by under 0.01 eV on average (under 1%), and by 0.17 eV at most.", "Energies are electronic ones, extrapolated to no smearing, with no zero-point, thermal or entropy terms and no spin–orbit coupling. They hold for this slab and coverage, and the slab's size wasn't varied for this case."], "doubts": ["Some of these results are doubtful; see the notes after them."], "reacting_bonds": {"site_and_mechanism": "the two groups join and leave", "bonds_to_form": ["I159–H160"], "bonds_to_break": ["Si12–H160"], "pairs_that_the_search_drew_together": ["Si11–H160"], "bonds_free_to_break_or_stay": ["Si11–I159"]}, "outcome": "One saddle was found on the path. The path's largest rise is from the surface before the step to the products apart.", "values": [{"quantity": "barrier", "definition": "The energy of the saddle less that of the surface before the step.", "eV": {"r²SCAN+rVV10": 2.97, "HSE06-D3(BJ)": 2.97, "rev-vdW-DF2": 2.73, "RPBE": 2.68}, "agreement": "The slab's 3 methods with dispersion span 0.24 eV, or 8% of r²SCAN+rVV10's value.", "zero_point_term_to_add_eV": {"r²SCAN+rVV10": -0.11}}, {"quantity": "reverse barrier, with further reactions", "definition": "The energy of the saddle less that of the path's end. It isn't that of the equation as written, since other bonds have changed too (in the path's end, I159–H160 parted).", "eV": {"r²SCAN+rVV10": 0.27, "HSE06-D3(BJ)": 0.17, "rev-vdW-DF2": 0.17, "RPBE": 0.22}, "agreement": "The slab's 3 methods with dispersion span 0.10 eV, or 37% of r²SCAN+rVV10's value.", "zero_point_term_to_add_eV": {"r²SCAN+rVV10": -0.03}}, {"quantity": "largest rise", "definition": "Each method's own largest rise from one state to a later one, between the reactants and the products, among the states that it calculated. In r²SCAN+rVV10 it's from the surface before the step to the products apart.", "eV": {"r²SCAN+rVV10": 3.19, "HSE06-D3(BJ)": 3.26, "rev-vdW-DF2": 2.97, "RPBE": 2.68}, "agreement": "The slab's 3 methods with dispersion span 0.29 eV, or 9% of r²SCAN+rVV10's value.", "zero_point_term_to_add_eV": {"r²SCAN+rVV10": -0.1}}, {"quantity": "reaction energy", "definition": "The energy of the products apart less that of the surface before the step. It's negative where the step releases energy. The surface after is the lowest of 3 relaxed forms.", "eV": {"r²SCAN+rVV10": 3.19, "HSE06-D3(BJ)": 3.26, "rev-vdW-DF2": 2.97, "RPBE": 2.54}, "agreement": "The slab's 3 methods with dispersion agree on the sign, and span 0.29 eV, or 9% of r²SCAN+rVV10's value. RPBE, without dispersion, has the same sign as r²SCAN+rVV10.", "zero_point_term_to_add_eV": {"r²SCAN+rVV10": -0.1}}, {"quantity": "reaction energy before anything leaves, with further reactions", "definition": "The energy of the path's end less that of the surface before the step. It isn't that of the equation as written, since other bonds have changed too (in the path's end, I159–H160 parted).", "eV": {"r²SCAN+rVV10": 2.7, "HSE06-D3(BJ)": 2.8, "rev-vdW-DF2": 2.56, "RPBE": 2.46}, "agreement": "The slab's 3 methods with dispersion agree on the sign, and span 0.24 eV, or 9% of r²SCAN+rVV10's value. RPBE, without dispersion, has the same sign as r²SCAN+rVV10.", "zero_point_term_to_add_eV": {"r²SCAN+rVV10": -0.09}}, {"quantity": "desorption energy of what leaves, with further reactions", "definition": "The energy of the products apart less that of the path's end. It includes the surface's relaxation afterwards, and no barrier to it was searched for. It isn't that of the equation as written, since other bonds have changed too (in the path's end, I159–H160 parted).", "eV": {"r²SCAN+rVV10": 0.49, "HSE06-D3(BJ)": 0.46, "rev-vdW-DF2": 0.4, "RPBE": 0.08}, "agreement": "The slab's 3 methods with dispersion agree on the sign, and span 0.09 eV, or 18% of r²SCAN+rVV10's value. RPBE, without dispersion, has the same sign as r²SCAN+rVV10.", "zero_point_term_to_add_eV": {"r²SCAN+rVV10": -0.01}}], "rate_constants": {"about": "log₁₀ of rates in s⁻¹ over one saddle at one site, by harmonic transition-state theory. Each takes its method's energies, and r²SCAN+rVV10's quantum vibrations of the atoms that the zero-point terms cover, with those under 50 cm⁻¹ raised to that. The spread is that of the methods with dispersion. It isn't the whole error, since tunnelling, other paths, anharmonic motion and the other atoms' entropy are left out. None is given where a barrier is too low for the theory, or from a molecule that the method binds by under 3kT. They haven't been checked against measurements, and aren't rates of growth or etching.", "tables": [{"of": "From the surface before the step over the saddle. The products lie above this saddle, so the whole step can be far slower.", "rates": [{"celsius": 400, "log10_per_second": {"r²SCAN+rVV10": -7.6, "HSE06-D3(BJ)": -7.6, "rev-vdW-DF2": -5.8, "RPBE": -5.4}, "spread_in_decades": 1.8}, {"celsius": 600, "log10_per_second": {"r²SCAN+rVV10": -2.6, "HSE06-D3(BJ)": -2.6, "rev-vdW-DF2": -1.2, "RPBE": -0.9}, "spread_in_decades": 1.4}, {"celsius": 800, "log10_per_second": {"r²SCAN+rVV10": 0.5, "HSE06-D3(BJ)": 0.5, "rev-vdW-DF2": 1.7, "RPBE": 1.9}, "spread_in_decades": 1.2}, {"celsius": 1000, "log10_per_second": {"r²SCAN+rVV10": 2.7, "HSE06-D3(BJ)": 2.7, "rev-vdW-DF2": 3.7, "RPBE": 3.9}, "spread_in_decades": 1.0}]}]}, "notes": ["HSE06-D3(BJ)'s exact exchange is on VASP's coarser grid (PRECFOCK = Fast). "], "states": {"about": "All of these are r²SCAN+rVV10's, unless a key names another method. An atom's number is its place in the cell, and a bonded neighbour is any atom within about 1.3 times the sum of the covalent radii, which at a saddle can be a mere contact. Energies count from the surface before the step, with any arriving gas far away. An imaginary wavenumber is from DFT's curvature along a direction that the optimiser's model gave, so its size is roughly a lower limit. Stiff vibrations are the harmonic ones above 1300 cm⁻¹, of the atoms around the reacting bonds alone. An atom's moment is that within its Voronoi cell. A slab's gap and edges are those of the whole thin slab at its k-points, surface states and underside included, so they aren't the material's own. Those points omit Γ, so they can overstate even the slab's gap, and serve only to compare states. Where a molecule has no bound empty level, its LUMO is a state of its box. The dipole is the whole cell's, and is positive where its positive end is on top. Bader's charges are left out where their basins were doubtful, and on a slab with covalent bonds between like atoms, where their signs can mislead. Hirshfeld's are on another scale, and are usually several times smaller. ", "in_order": [{"state": "the surface before the step", "is": "a minimum", "energy_eV": 0.0, "lengths_Å": {"I159–H160": 3.95, "Si12–H160": 1.49, "Si11–H160": 3.25, "Si11–I159": 2.48}, "stiff_vibrations_per_cm": [2165], "bonded_neighbours_Å": {"Si11": "Si27 2.35, Si23 2.35, Si12 2.41, I159 2.48", "Si12": "H160 1.49, Si24 2.36, Si28 2.36, Si11 2.41", "I159": "Si11 2.48", "H160": "Si12 1.49"}, "hirshfeld_charges_e": {"Si11": 0.05, "Si12": 0.07, "I159": -0.06, "H160": -0.07}, "gap_eV": {"r²SCAN+rVV10": 1.96, "HSE06-D3(BJ)": 2.4}, "band_edges_from_the_vacuum_eV": {"r²SCAN+rVV10": {"highest_filled": -5.47, "lowest_empty": -3.51}, "HSE06-D3(BJ)": {"highest_filled": -5.72, "lowest_empty": -3.32}}, "dipole_e_Å": 0.08}, {"state": "the path's start", "is": "a minimum", "energy_eV": 0.0, "lengths_Å": {"I159–H160": 3.94, "Si12–H160": 1.49, "Si11–H160": 3.25, "Si11–I159": 2.48}}, {"state": "the saddle", "is": "a saddle", "energy_eV": 2.97, "lengths_Å": {"I159–H160": 1.69, "Si12–H160": 3.14, "Si11–H160": 2.1, "Si11–I159": 3.61}, "angles_deg": {"Si12–H160–I159": 169, "Si11–I159–H160": 20}, "imaginary_wavenumber_per_cm": 278, "stiff_vibrations_per_cm": [1586], "bonded_neighbours_Å": {"Si11": "Si12 2.28, Si23 2.32, Si27 2.32", "Si12": "Si11 2.28, Si28 2.35, Si24 2.35", "I159": "H160 1.69", "H160": "I159 1.69"}, "hirshfeld_charges_e": {"Si11": 0.04, "Si12": -0.05, "I159": -0.01, "H160": -0.01}, "moments_muB": {"cell": 0.0, "Si12": -0.26, "Si11": 0.16}, "gap_eV": {"r²SCAN+rVV10": 0.76, "HSE06-D3(BJ)": 1.08}, "dipole_e_Å": 0.08}, {"state": "the path's end", "is": "a minimum", "energy_eV": 2.7, "lengths_Å": {"I159–H160": 2.08, "Si12–H160": 3.35, "Si11–H160": 1.59, "Si11–I159": 3.63}, "stiff_vibrations_per_cm": [1310], "bonded_neighbours_Å": {"Si11": "H160 1.59, Si12 2.33, Si27 2.34, Si23 2.35", "Si12": "Si28 2.33, Si24 2.33, Si11 2.33", "I159": "H160 2.08", "H160": "Si11 1.59, I159 2.08"}, "hirshfeld_charges_e": {"Si11": 0.05, "Si12": 0.05, "I159": -0.16, "H160": -0.06}, "moments_muB": {"cell": 0.0, "Si12": -0.49, "I159": 0.44, "H160": 0.12}, "gap_eV": {"r²SCAN+rVV10": 0.4, "HSE06-D3(BJ)": 0.64}, "dipole_e_Å": -0.31}, {"state": "the surface after the step", "is": "a minimum", "bonded_neighbours_Å": {"Si11": "Si12 2.30, Si23 2.38, Si27 2.38", "Si12": "Si11 2.30, Si28 2.33, Si24 2.33"}, "hirshfeld_charges_e": {"Si11": -0.09, "Si12": 0.09}, "gap_eV": {"r²SCAN+rVV10": 1.16, "HSE06-D3(BJ)": 1.55}, "band_edges_from_the_vacuum_eV": {"r²SCAN+rVV10": {"highest_filled": -5.14, "lowest_empty": -3.98}, "HSE06-D3(BJ)": {"highest_filled": -5.33, "lowest_empty": -3.78}}, "dipole_e_Å": 0.15}, {"state": "the leaving gas", "is": "a molecule of HI", "lengths_Å": {"I159–H160": 1.61}, "stiff_vibrations_per_cm": [2341], "bonded_neighbours_Å": {"I159": "H160 1.61", "H160": "I159 1.61"}, "hirshfeld_charges_e": {"I159": -0.04, "H160": 0.04}, "homo_lumo_gap_eV": {"r²SCAN+rVV10": 5.61, "HSE06-D3(BJ)": 6.2}}]}, "structures": {"about": "Positions in Å of the reacting groups and the atoms that hold them, with the vacuum along +z. The slab is periodic in its plane, so two bonded atoms may be printed a cell apart. The minima and saddles are r²SCAN+rVV10's.", "the path's start": "Si11 8.41 7.69 14.93; Si12 10.82 7.69 14.97; Si23 7.79 5.75 13.75; Si24 11.42 5.76 13.76; Si27 7.79 9.62 13.75; Si28 11.42 9.61 13.76; I159 7.46 7.69 17.22; H160 11.31 7.69 16.38", "the saddle": "Si11 8.66 7.69 14.60; Si12 10.90 7.69 15.02; Si23 7.79 5.71 13.75; Si24 11.42 5.75 13.78; Si27 7.79 9.67 13.75; Si28 11.42 9.62 13.78; I159 6.96 7.71 17.78; H160 8.22 7.70 16.66", "the path's end": "Si11 8.40 7.69 14.91; Si12 10.73 7.69 14.76; Si23 7.79 5.74 13.76; Si24 11.44 5.72 13.75; Si27 7.79 9.64 13.76; Si28 11.44 9.66 13.75; I159 6.49 7.84 17.99; H160 7.81 7.70 16.39"}, "notes_on_the_results": {"doubts": ["By the path's end, I159–H160 parted too. The equation doesn't show that, and the energies include it."]}, "run_times": ["relaxations with the learned potential PET-MAD and D3(BJ) (160 atoms): 36 s on 8 vCPUs (AMD EPYC).", "search for the step's paths with the learned potential PET-MAD and D3(BJ), 2 runs (160 atoms): 3,544 to 4,331 s each on 16 vCPUs (AMD EPYC).", "r²SCAN+rVV10 relaxation in VASP, with the learned potential PET-MAD choosing the steps, 5 runs (158 to 160 atoms): 640 to 1,287 s each on 32 vCPUs (AMD EPYC, Intel Xeon).", "r²SCAN+rVV10 single point in VASP, after a rough start in RPBE, 13 runs (158 to 160 atoms): 373 to 6,574 s each on 32 vCPUs (AMD EPYC, Intel Xeon).", "r²SCAN+rVV10 search for saddles and their ends in VASP, with the learned potential PET-MAD choosing the steps, 2 runs (160 atoms): 58,219 to 86,980 s each on 32 vCPUs (AMD EPYC, Intel Xeon).", "search for the lowest product with the learned potential PET-MAD and D3(BJ) (160 atoms): 112 s on 16 vCPUs (Intel Xeon).", "r²SCAN+rVV10 relaxation of a molecule in VASP, with the learned potential PET-MAD choosing the steps (2 atoms): 53 s on 8 vCPUs (Intel Xeon).", "r²SCAN+rVV10 single point of a molecule in VASP, after a rough start in RPBE, 2 runs (2 atoms): 69 to 108 s each on 8 vCPUs (AMD EPYC, Intel Xeon).", "rev-vdW-DF2 single point of a molecule in VASP, after a rough start in RPBE, 2 runs (2 atoms): 34 to 47 s each on 8 vCPUs (AMD EPYC, Intel Xeon).", "RPBE single point of a molecule in VASP, after a rough start in RPBE, 2 runs (2 atoms): 14 to 15 s each on 8 vCPUs (AMD EPYC, Intel Xeon).", "HSE06-D3(BJ) single point of a molecule in VASP, after a rough start in RPBE, 2 runs (2 atoms): 20 to 40 s each on 8 vCPUs (AMD EPYC, Intel Xeon).", "rev-vdW-DF2 single point in VASP, after a rough start in RPBE, 4 runs (158 to 160 atoms): 464 to 1,188 s each on 16 vCPUs (AMD EPYC, Intel Xeon).", "RPBE single point in VASP, after a rough start in RPBE, 4 runs (158 to 160 atoms): 277 to 1,059 s each on 16 vCPUs (AMD EPYC, Intel Xeon).", "HSE06-D3(BJ) single point in VASP, after a rough start in RPBE, 6 runs (158 to 160 atoms): 1,511 to 26,394 s each on 32 vCPUs (AMD EPYC).", "r²SCAN+rVV10 force constants by finite differences in VASP, 6 runs (158 to 160 atoms): 4,995 to 18,742 s each on 32 vCPUs (AMD EPYC).", "r²SCAN+rVV10 force constants by finite differences in VASP, 2 runs (2 atoms): 240 to 310 s each on 8 vCPUs (AMD EPYC, Intel Xeon).", "r²SCAN+rVV10 relaxation in VASP, by a preconditioned L-BFGS, 3 runs (158 atoms): 1,294 to 2,721 s each on 32 vCPUs (AMD EPYC).", "r²SCAN+rVV10 relaxation of a molecule in VASP, by a preconditioned L-BFGS (2 atoms): 50 s on 8 vCPUs (AMD EPYC).", "rev-vdW-DF2 single point in VASP, after a rough start in RPBE, 2 runs (160 atoms): 808 to 2,062 s each on 32 vCPUs (AMD EPYC, Intel Xeon).", "RPBE single point in VASP, after a rough start in RPBE, 2 runs (160 atoms): 766 to 1,560 s each on 32 vCPUs (AMD EPYC, Intel Xeon)."]}